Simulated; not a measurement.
{"material": "I4/mmm ZrH₂(112) on P4/mbm YB₄(001)", "family": "joints between two conductors", "design": {"substrate": "YB4", "film": "ZrH2", "fit": 1}, "method": "One abrupt interface between two stoichiometric slabs in vacuum, at 0 K, with the film strained to the substrate. Indices are on the axes of each space group's standard setting. Each crystal was relaxed beforehand in r²SCAN+rVV10 in VASP. The learned potential PET-MAD ranked its faces and endings, and with D3 chose the arrangement, and but for magnetic metals and some other magnets set the film's thinning and inner displacements and each slab's far face, which DFT holds as they are. r²SCAN+rVV10 in our DFT code (PAW, 480 eV, dipole correction) relaxed up to 6 Å on each side of the interface, and the same atoms of each slab alone, for up to three pairs of endings. The values are those of the pair with the highest work of separation less the cost of its two cuts, which is the potential's less what the bare slabs gain in DFT.", "check_against_measurements": {"summary": "The works were compared with published values for 30 pairs. The 6 pairs of solid elements, whose values rest on estimated surface energies, were 0.27 J/m² off (root mean square), but the 24 of a metal on a carbide, nitride or boride, mostly measured as liquid drops and then raised by 28% (the median by which the solid metals' calculated surface energies exceed their liquids' measured surface tensions), were 1.3 J/m² too high on average, and their differences hardly beat predicting none (1.15 against 1.26 J/m²). The work functions of 41 faces, nearly all of elements, were 0.31 eV off, and 0.11 eV too low on average. Works between other compounds, and the distance, are unchecked. About a fifth of the library was added after this comparison: most of its magnets, ordered alloys and semimetals, every crystal of over 24 atoms, and those with Pr, Nd or a noble gas.", "properties": {"work of separation": {"bar": "missed, with an error in a change of 1.18 J/m², against a bar of 0.45 and 1.44 for predicting no change", "least_change_taken_as_resolved": "1.45 J/m²"}, "contact potential": {"bar": "missed, with an error in a change of 0.41 eV, against a bar of 0.30 and 0.82 for predicting no change", "least_change_taken_as_resolved": "0.45 eV"}}}, "warnings": ["Nothing tests how far the two crystals would react in time, or whether this interface could be grown. Other faces, endings or oxygen contents can give very different values."], "substrate": {"formula": "YB4", "space_group": "P4/mbm", "lattice_lengths_A": [7.096, 7.096, 4.013], "face": "(001)", "cells_in_the_ending": 1, "outer_planes_before_relaxing": "B₂, B₁₂ at 1.2 Å, B₂ at 2.4 Å", "on_the_relaxed_bare_face": "each element's outermost atom lies at a depth of 0.0 Å for B and 2.9 Å for Y", "bare_work_function_eV": 4.68}, "film": {"formula": "ZrH2", "space_group": "I4/mmm", "lattice_lengths_A": [3.508, 3.508, 4.443], "face": "(112)", "cells_in_the_ending": 1, "outer_planes_before_relaxing": "ZrH₂, ZrH₂ at 1.7 Å", "on_the_relaxed_bare_face": "each element's outermost atom lies at a depth of 0.0 Å for H and 0.3 Å for Zr", "note": "The lattice lengths are the unstrained crystal's, and the bare levels the strained film's.", "bare_work_function_eV": 3.21}, "fit": "6 cells of ZrH₂(112) on 2 of YB₄(001), with [11-1] along [110], in 100.7 Å² and 246 atoms; the film is strained by +1.1% and +0.4% in the plane and −1.0% along its normal", "values": {"work_of_separation_J_per_m2": 3.34, "shortest_distance_across_A": 2.18, "contact_potential_eV": -1.47}, "standard_errors": {}, "definitions": {"work_of_separation_J_per_m2": "The energy to part the interface into two relaxed slabs, with the film still strained.", "shortest_distance_across_A": "The shortest distance between an atom of the substrate and one of the film.", "contact_potential_eV": "The film's work function less the substrate's, on the bare faces that join."}, "search": ["the learned potential PET-MAD, with D3's dispersion, relaxed 32 placings of 3 pairs of endings, and has a work of separation of 3.82 J/m² for this one", "YB₄ ends, before relaxing and in one cell of its face, in B₂, B₁₂ at 1.2 Å, B₂ at 2.4 Å", "ZrH₂ ends, before relaxing and in one cell of its face, in ZrH₂, ZrH₂ at 1.7 Å"], "other_endings": ["in the same DFT with YB₄ ending in Y₂, B₂ at 0.8 Å, B₁₂ at 2.0 Å (the cut goes through a plane of Y₄, and leaves it partly filled, with Y₂), which ranks 0.79 J/m² behind: contact potential +0.09 eV and work of separation 2.45 J/m², with a bare work function of 3.12 eV for YB₄ and H–Y nearest across (its joined cell's furthest atom, of Zr, moved 0.42 Å)"], "bonding": "shortest distance across 2.18 Å (H–B, the film's atom first); contacts within 1.17 times their covalent radii and 0.7 Å of both atoms' shortest: Zr–B 37.7 per nm² at 2.41–3.03 Å", "structure": {"cell_A": [[7.096, 7.096, 0.0], [-7.096, 7.096, 0.0], [0.0, 0.0, 35.84]], "symbols": "Y Y Y Y B B B B B B B B B B B B B B B B Y Y Y Y B B B B B B B B B B B B B B B B Y Y Y Y B B B B B B B B B B B B B B B B Y Y Y Y B B B B B B B B B B B B B B B B Y Y Y Y B B B B B B B B B B B B B B B B Y Y Y Y B B B B B B B B B B B B B B B B Zr H H Zr H H Zr H H Zr H H Zr H H Zr H H Zr H H Zr H H Zr H H Zr H H Zr H H Zr H H Zr H H Zr H H Zr H H Zr H H Zr H H Zr H H Zr H H Zr H H Zr H H Zr H H Zr H H Zr H H Zr H H Zr H H Zr H H Zr H H Zr H H Zr H H Zr H H Zr H H Zr H H Zr H H Zr H H Zr H H Zr H H Zr H H Zr H H Zr H H Zr H H Zr H H", "substrate_atoms": 120, "positions_from_the_learned_potential_A": [[-1.32, 9.33, 6.97], [1.31, 4.86, 6.97], [4.86, 5.79, 6.97], [-4.86, 8.41, 6.97], [-0.0, 14.19, 7.44], [3.55, 3.55, 7.44], [-2.92, 7.73, 8.77], [2.92, 6.46, 8.77], [-0.63, 11.27, 8.77], [0.63, 2.91, 8.77], [-0.28, 12.96, 8.76], [0.28, 1.23, 8.76], [1.23, 6.82, 8.76], [-1.23, 7.37, 8.76], [3.27, 4.78, 8.76], [-3.27, 9.41, 8.76], [-2.32, 10.92, 8.76], [2.31, 3.27, 8.76], [0.0, 14.19, 9.97], [3.55, 3.55, 9.97], [-1.3, 9.34, 10.76], [1.3, 4.84, 10.76], [4.85, 5.8, 10.76], [-4.85, 8.39, 10.76], [-7.09, 7.1, 11.58], [3.55, 3.55, 11.58], [-2.93, 7.72, 12.76], [2.93, 6.47, 12.72], [-0.62, 11.27, 12.74], [0.62, 2.93, 12.73], [-0.26, 12.95, 12.77], [0.27, 1.25, 12.76], [1.24, 6.82, 12.76], [-1.25, 7.36, 12.77], [3.27, 4.79, 12.76], [-3.29, 9.4, 12.78], [-2.31, 10.91, 12.77], [2.3, 3.28, 12.76], [0.01, 0.02, 13.97], [3.53, 3.54, 13.97], [-1.34, 9.3, 14.78], [1.29, 4.84, 14.81], [4.85, 5.8, 14.72], [-4.86, 8.41, 14.88], [7.09, 7.1, 15.59], [3.54, 3.56, 15.59], [-2.89, 7.75, 16.72], [2.94, 6.49, 16.49], [-0.6, 11.25, 16.57], [0.63, 2.92, 16.61], [-0.28, 12.92, 16.73], [0.23, 1.23, 16.86], [1.28, 6.88, 16.74], [-1.2, 7.35, 16.83], [3.33, 4.83, 16.73], [-3.29, 9.45, 16.83], [-2.27, 10.93, 16.72], [2.32, 3.33, 16.86], [6.92, 6.97, 18.05], [3.68, 3.73, 18.05], [-1.32, 2.24, 6.97], [1.31, 11.95, 6.97], [-2.24, 5.79, 6.97], [2.24, 8.41, 6.97], [-0.0, 7.09, 7.44], [3.55, 10.64, 7.44], [4.18, 7.73, 8.77], [-4.18, 6.46, 8.77], [-0.63, 4.18, 8.77], [0.63, 10.01, 8.77], [-0.28, 5.86, 8.76], [0.28, 8.33, 8.76], [-5.86, 6.82, 8.76], [5.86, 7.37, 8.76], [-3.83, 4.78, 8.76], [3.82, 9.41, 8.76], [-2.32, 3.82, 8.76], [2.31, 10.37, 8.76], [0.0, 7.09, 9.97], [3.55, 10.64, 9.97], [-1.3, 2.25, 10.76], [1.3, 11.94, 10.76], [-2.25, 5.8, 10.76], [2.25, 8.39, 10.76], [0.0, 7.1, 11.58], [-3.55, 3.55, 11.58], [4.17, 7.72, 12.71], [-4.17, 6.48, 12.76], [-0.62, 4.17, 12.73], [0.62, 10.02, 12.74], [-0.27, 5.85, 12.77], [0.26, 8.34, 12.77], [-5.85, 6.84, 12.77], [5.86, 7.37, 12.76], [-3.81, 4.8, 12.77], [3.82, 9.4, 12.76], [-2.3, 3.82, 12.77], [2.31, 10.38, 12.77], [-0.01, 7.08, 13.97], [-3.53, 3.56, 13.97], [-1.3, 2.26, 14.81], [1.34, 11.98, 14.77], [-2.24, 5.79, 14.88], [2.25, 8.4, 14.72], [0.01, 7.09, 15.59], [3.55, 10.64, 15.59], [4.16, 7.71, 16.5], [-4.19, 6.45, 16.72], [-0.63, 4.18, 16.61], [0.6, 10.05, 16.57], [-0.23, 5.87, 16.86], [0.29, 8.38, 16.72], [-5.89, 6.84, 16.83], [5.82, 7.32, 16.74], [-3.8, 4.76, 16.83], [3.77, 9.37, 16.74], [-2.32, 3.78, 16.86], [2.27, 10.36, 16.72], [0.18, 7.23, 18.05], [3.42, 10.47, 18.05], [-1.42, 9.23, 28.45], [-1.75, 7.22, 28.87], [0.12, 5.34, 28.87], [-0.78, 6.31, 27.19], [1.23, 6.66, 27.04], [-0.44, 8.33, 27.04], [-1.31, 9.34, 25.44], [-1.59, 7.26, 25.46], [0.16, 5.51, 25.46], [-0.63, 6.46, 23.83], [1.43, 6.76, 23.83], [-0.33, 8.53, 23.83], [-1.17, 9.47, 22.15], [-1.5, 7.4, 22.16], [0.3, 5.6, 22.16], [-0.56, 6.56, 20.47], [1.51, 6.82, 20.53], [-0.3, 8.63, 20.48], [-1.22, 9.43, 18.45], [-1.7, 7.62, 19.34], [0.47, 5.38, 19.33], [2.13, 5.68, 28.45], [1.79, 3.67, 28.87], [-3.43, 8.89, 28.87], [-4.33, 9.86, 27.19], [-2.31, 10.2, 27.04], [3.11, 4.78, 27.04], [2.24, 5.79, 25.44], [1.96, 3.71, 25.46], [-3.39, 9.06, 25.46], [-4.18, 10.01, 23.83], [-2.12, 10.31, 23.83], [3.22, 4.98, 23.83], [2.37, 5.92, 22.18], [2.05, 3.85, 22.16], [-3.24, 9.15, 22.16], [-4.08, 10.08, 20.48], [-2.02, 10.34, 20.47], [3.27, 5.06, 20.53], [2.33, 5.88, 18.78], [1.83, 4.02, 19.34], [-3.06, 8.95, 19.32], [-3.79, 6.86, 28.45], [-4.12, 4.85, 28.87], [-2.25, 2.98, 28.87], [-3.15, 3.95, 27.19], [-1.13, 4.29, 27.04], [-2.81, 5.97, 27.04], [-3.67, 6.97, 25.44], [-3.95, 4.89, 25.46], [-2.2, 3.14, 25.46], [-3.0, 4.1, 23.83], [-0.93, 4.4, 23.83], [-2.7, 6.16, 23.83], [-3.56, 7.09, 22.23], [-3.88, 5.02, 22.16], [-2.08, 3.23, 22.16], [-3.02, 4.11, 20.47], [-0.95, 4.49, 20.56], [-2.61, 6.16, 20.59], [-3.55, 7.1, 19.02], [-4.06, 5.25, 19.34], [-1.84, 3.1, 19.3], [-0.24, 3.31, 28.45], [-0.57, 1.3, 28.87], [-5.79, 6.53, 28.87], [-6.7, 7.5, 27.19], [-4.68, 7.84, 27.04], [0.74, 2.42, 27.04], [-0.12, 3.42, 25.44], [-0.41, 1.34, 25.46], [-5.75, 6.69, 25.46], [-6.55, 7.65, 23.83], [-4.48, 7.95, 23.83], [0.85, 2.61, 23.83], [-0.01, 3.54, 22.2], [-0.33, 1.47, 22.16], [-5.62, 6.77, 22.16], [-6.54, 7.63, 20.47], [-4.49, 8.03, 20.6], [0.94, 2.6, 20.56], [0.01, 3.55, 18.9], [-0.47, 1.73, 19.34], [-5.4, 6.6, 19.32], [0.94, 11.59, 28.45], [0.61, 9.58, 28.87], [2.49, 7.71, 28.87], [1.58, 8.68, 27.19], [3.6, 9.02, 27.04], [1.93, 10.7, 27.04], [1.06, 11.7, 25.44], [0.78, 9.62, 25.46], [2.53, 7.88, 25.46], [1.73, 8.83, 23.83], [3.8, 9.13, 23.83], [2.03, 10.89, 23.83], [1.16, 11.8, 22.14], [0.88, 9.74, 22.12], [2.64, 7.99, 22.13], [1.75, 8.89, 20.38], [3.82, 9.13, 20.53], [2.01, 10.94, 20.48], [1.21, 11.86, 18.45], [0.72, 9.92, 19.01], [2.76, 7.89, 18.98], [4.49, 8.04, 28.45], [4.16, 6.03, 28.87], [-1.06, 11.26, 28.87], [-1.96, 12.23, 27.19], [0.05, 12.57, 27.04], [5.47, 7.15, 27.04], [4.61, 8.15, 25.44], [4.33, 6.08, 25.46], [-1.02, 11.42, 25.46], [-1.81, 12.38, 23.83], [0.25, 12.68, 23.83], [5.58, 7.35, 23.83], [4.71, 8.25, 22.18], [4.44, 6.19, 22.13], [-0.91, 11.53, 22.12], [-1.75, 12.39, 20.38], [0.3, 12.66, 20.48], [5.59, 7.37, 20.53], [4.78, 8.33, 18.78], [4.33, 6.32, 18.99], [-0.73, 11.37, 19.01]], "relaxed_positions_A": [[-1.32, 9.33, 6.97], [1.31, 4.86, 6.97], [4.86, 5.79, 6.97], [-4.86, 8.41, 6.97], [-0.0, 14.19, 7.44], [3.55, 3.55, 7.44], [-2.92, 7.73, 8.77], [2.92, 6.46, 8.77], [-0.63, 11.27, 8.77], [0.63, 2.91, 8.77], [-0.28, 12.96, 8.76], [0.28, 1.23, 8.76], [1.23, 6.82, 8.76], [-1.23, 7.37, 8.76], [3.27, 4.78, 8.76], [-3.27, 9.41, 8.76], [-2.32, 10.92, 8.76], [2.31, 3.27, 8.76], [0.0, 14.19, 9.97], [3.55, 3.55, 9.97], [-1.3, 9.34, 10.76], [1.3, 4.84, 10.76], [4.85, 5.8, 10.76], [-4.85, 8.39, 10.76], [-7.09, 7.1, 11.58], [3.55, 3.55, 11.58], [-2.93, 7.71, 12.77], [2.93, 6.48, 12.76], [-0.62, 11.27, 12.78], [0.61, 2.93, 12.76], [-0.27, 12.95, 12.77], [0.27, 1.25, 12.77], [1.24, 6.82, 12.77], [-1.25, 7.36, 12.78], [3.27, 4.79, 12.77], [-3.28, 9.4, 12.78], [-2.3, 10.91, 12.77], [2.3, 3.28, 12.77], [0.0, 0.01, 13.98], [3.54, 3.55, 13.98], [-1.31, 9.33, 14.75], [1.3, 4.84, 14.78], [4.84, 5.8, 14.7], [-4.84, 8.39, 14.83], [7.08, 7.09, 15.62], [3.55, 3.57, 15.62], [-2.89, 7.75, 16.74], [2.94, 6.49, 16.53], [-0.6, 11.25, 16.61], [0.64, 2.91, 16.55], [-0.28, 12.93, 16.76], [0.24, 1.24, 16.84], [1.29, 6.87, 16.76], [-1.21, 7.34, 16.84], [3.32, 4.83, 16.76], [-3.31, 9.44, 16.84], [-2.28, 10.93, 16.76], [2.31, 3.31, 16.84], [6.93, 7.02, 18.06], [3.63, 3.72, 18.06], [-1.32, 2.24, 6.97], [1.31, 11.95, 6.97], [-2.24, 5.79, 6.97], [2.24, 8.41, 6.97], [-0.0, 7.09, 7.44], [3.55, 10.64, 7.44], [4.18, 7.73, 8.77], [-4.18, 6.46, 8.77], [-0.63, 4.18, 8.77], [0.63, 10.01, 8.77], [-0.28, 5.86, 8.76], [0.28, 8.33, 8.76], [-5.86, 6.82, 8.76], [5.86, 7.37, 8.76], [-3.83, 4.78, 8.76], [3.82, 9.41, 8.76], [-2.32, 3.82, 8.76], [2.31, 10.37, 8.76], [0.0, 7.09, 9.97], [3.55, 10.64, 9.97], [-1.3, 2.25, 10.76], [1.3, 11.94, 10.76], [-2.25, 5.8, 10.76], [2.25, 8.39, 10.76], [0.0, 7.1, 11.58], [-3.55, 3.55, 11.58], [4.17, 7.72, 12.76], [-4.17, 6.48, 12.77], [-0.61, 4.16, 12.76], [0.62, 10.02, 12.78], [-0.27, 5.85, 12.78], [0.27, 8.34, 12.77], [-5.85, 6.83, 12.78], [5.85, 7.37, 12.77], [-3.82, 4.8, 12.78], [3.82, 9.4, 12.77], [-2.3, 3.82, 12.77], [2.3, 10.38, 12.77], [-0.0, 7.08, 13.98], [-3.54, 3.55, 13.97], [-1.29, 2.26, 14.78], [1.31, 11.96, 14.75], [-2.25, 5.8, 14.83], [2.25, 8.39, 14.7], [0.02, 7.1, 15.62], [3.54, 10.63, 15.62], [4.15, 7.7, 16.53], [-4.2, 6.44, 16.74], [-0.64, 4.19, 16.55], [0.6, 10.05, 16.61], [-0.24, 5.86, 16.84], [0.29, 8.37, 16.76], [-5.88, 6.86, 16.83], [5.81, 7.33, 16.76], [-3.78, 4.76, 16.83], [3.78, 9.36, 16.76], [-2.31, 3.79, 16.84], [2.28, 10.36, 16.76], [0.17, 7.18, 18.06], [3.47, 10.48, 18.06], [-1.47, 9.17, 28.5], [-1.81, 7.16, 28.92], [0.07, 5.29, 28.92], [-0.84, 6.26, 27.24], [1.18, 6.6, 27.09], [-0.49, 8.28, 27.1], [-1.36, 9.29, 25.49], [-1.64, 7.21, 25.51], [0.11, 5.46, 25.51], [-0.68, 6.41, 23.88], [1.38, 6.71, 23.88], [-0.38, 8.48, 23.88], [-1.2, 9.45, 22.21], [-1.51, 7.38, 22.21], [0.28, 5.58, 22.2], [-0.57, 6.54, 20.49], [1.51, 6.81, 20.59], [-0.3, 8.61, 20.54], [-1.2, 9.45, 18.49], [-1.65, 7.57, 19.27], [0.45, 5.4, 19.28], [2.07, 5.63, 28.5], [1.74, 3.62, 28.92], [-3.48, 8.84, 28.92], [-4.38, 9.81, 27.24], [-2.37, 10.15, 27.09], [3.05, 4.73, 27.1], [2.19, 5.74, 25.49], [1.91, 3.66, 25.51], [-3.44, 9.01, 25.51], [-4.23, 9.96, 23.88], [-2.17, 10.26, 23.88], [3.16, 4.93, 23.88], [2.35, 5.9, 22.24], [2.03, 3.83, 22.2], [-3.26, 9.13, 22.21], [-4.1, 10.08, 20.49], [-2.03, 10.34, 20.54], [3.27, 5.06, 20.59], [2.35, 5.9, 18.81], [1.85, 4.0, 19.28], [-3.08, 8.99, 19.27], [-3.84, 6.81, 28.5], [-4.17, 4.8, 28.92], [-2.3, 2.93, 28.92], [-3.2, 3.9, 27.24], [-1.18, 4.24, 27.09], [-2.86, 5.91, 27.1], [-3.73, 6.92, 25.49], [-4.01, 4.84, 25.51], [-2.26, 3.09, 25.51], [-3.05, 4.05, 23.88], [-0.99, 4.35, 23.88], [-2.75, 6.11, 23.88], [-3.56, 7.08, 22.3], [-3.89, 5.01, 22.21], [-2.09, 3.21, 22.2], [-2.99, 4.12, 20.49], [-0.92, 4.46, 20.61], [-2.63, 6.17, 20.67], [-3.54, 7.1, 19.07], [-4.01, 5.21, 19.27], [-1.84, 3.12, 19.28], [-0.29, 3.26, 28.5], [-0.63, 1.25, 28.92], [-5.85, 6.48, 28.92], [-6.75, 7.44, 27.24], [-4.73, 7.79, 27.09], [0.69, 2.37, 27.1], [-0.18, 3.37, 25.49], [-0.46, 1.29, 25.51], [-5.8, 6.64, 25.51], [-6.6, 7.59, 23.88], [-4.53, 7.89, 23.88], [0.8, 2.56, 23.88], [-0.02, 3.53, 22.28], [-0.34, 1.46, 22.2], [-5.64, 6.75, 22.21], [-6.52, 7.66, 20.49], [-4.47, 8.02, 20.67], [0.92, 2.63, 20.61], [0.01, 3.56, 18.78], [-0.43, 1.71, 19.28], [-5.43, 6.64, 19.27], [0.89, 11.54, 28.5], [0.56, 9.53, 28.92], [2.43, 7.66, 28.92], [1.53, 8.63, 27.24], [3.55, 8.97, 27.09], [1.87, 10.64, 27.1], [1.01, 11.65, 25.49], [0.72, 9.57, 25.51], [2.47, 7.82, 25.51], [1.68, 8.78, 23.88], [3.74, 9.08, 23.88], [1.98, 10.84, 23.88], [1.15, 11.8, 22.21], [0.85, 9.73, 22.19], [2.63, 7.96, 22.2], [1.76, 8.89, 20.49], [3.83, 9.13, 20.59], [2.03, 10.94, 20.54], [1.21, 11.85, 18.5], [0.77, 9.88, 19.02], [2.73, 7.93, 18.99], [4.44, 7.99, 28.5], [4.11, 5.98, 28.92], [-1.12, 11.21, 28.92], [-2.02, 12.17, 27.24], [-0.0, 12.52, 27.09], [5.42, 7.1, 27.1], [4.55, 8.1, 25.49], [4.27, 6.02, 25.51], [-1.07, 11.37, 25.51], [-1.87, 12.32, 23.88], [0.2, 12.62, 23.88], [5.53, 7.29, 23.88], [4.7, 8.25, 22.24], [4.41, 6.17, 22.2], [-0.91, 11.49, 22.19], [-1.76, 12.41, 20.49], [0.3, 12.67, 20.54], [5.58, 7.38, 20.59], [4.76, 8.31, 18.81], [4.38, 6.28, 18.99], [-0.76, 11.41, 19.02]], "largest_force_eV_per_A": 0.05}, "run_times": ["structure search with the learned potential PET-MAD and D3 (246 atoms): 997 s on 16 vCPUs (AMD EPYC).", "r²SCAN+rVV10 relaxation of a slab in our DFT code, 5 runs (120 to 246 atoms): 78 to 473 s each on 16 vCPUs (AMD EPYC).", "r²SCAN+rVV10 single point of a slab in our DFT code, 5 runs (120 to 246 atoms): 87 to 485 s each on 16 vCPUs (AMD EPYC, Intel Xeon)."]}